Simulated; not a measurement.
{"formula": "FeCo3", "space_group": "Pm-3m", "property": "Bader charges", "method": {"name": "r²SCAN, with Bader's analysis of the density", "program": "our DFT code", "known_error": "In our tests on over 100 crystals, our DFT code's and VASP's mean charges of an element differed by 0.01 e in the median, and by about 0.3 e at most, in perchlorates, where our DFT code's match a calculation with all the electrons."}, "notes": ["A Bader charge is not an oxidation state: in a salt it's usually smaller, and in an alloy it also counts how the atoms share the space.", "Our own script averages the atoms' charges, and gives any maximum of the density on a bond between two like atoms of a non-metal or metalloid to those atoms.", "Electrons between the atoms, as in an electride, count as an atom's unless the density has a maximum there.", "The remaining notes are on the crystal's structure and ground state.", "r²SCAN puts the magnetic metals Cr, Fe and Co too low in energy beside many of their compounds, so one that has been made can seem unstable, most of all where that element is among its competing phases.", "r²SCAN can give a metal moments that are too large, or that the real one lacks, and can choose the wrong order."], "structure": {"cell": {"a": 3.536}, "sites": [["Fe", "1a", 0, 0, 0], ["Co", "3c", 0, 0.5, 0.5]], "relaxed_in": "r²SCAN", "starting_structure": "a calculated one from the Materials Project"}, "values": {"mean_charges_e": {"Fe": 0.28, "Co": -0.09}, "mean_basin_volumes_Å3": {"Fe": 10.6, "Co": 11.2}}, "ground_state": {"method": "r²SCAN", "program": "our DFT code", "energy_above_hull_meV_per_atom": 97, "magnetic_order": "ferromagnetic"}, "run_times": {"this_property": ["Our DFT code, r²SCAN single point with Bader charges (4 atoms, 4,394 k-points, spin-polarised): 35 s on 4 vCPUs (AMD EPYC)."]}}